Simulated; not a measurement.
{"formula": "Ca2PtBi", "space_group": "P4/mmm", "property": "plasma frequency and Fermi velocity", "method": {"name": "r²SCAN+rVV10", "program": "The DFT code and BoltzTraP2 26.3.1", "known_error": "In our tests on 28 metals, its plasma frequencies missed the measured ones by 13% in the median and were mostly too high, most of all in the magnets Fe and FeSn, at 1.7 and 2.6 times the measured."}, "notes": ["BoltzTraP2 interpolated the bands from 476 irreducible k-points. The sums over the Fermi surface are at 300 K, without spin–orbit coupling. The plasma frequency is Drude's, unscreened. All electrons are taken to have one mean free path λ, which isn't calculated. Correlations that make electrons heavier are left out."], "structure": {"cell": {"a": 3.513, "c": 8.106}, "sites": [["Ca", "2g", 0, 0, 0.2084], ["Pt", "1c", 0.5, 0.5, 0], ["Bi", "1d", 0.5, 0.5, 0.5]], "relaxed_in": "r²SCAN+rVV10", "starting_structure": "a calculated one from the Alexandria database"}, "values": {"plasma_frequency_eV": 6.23, "rms_fermi_velocity_1e5_m_per_s": 11.4, "resistivity_times_mean_free_path_1e-16_ohm_m2": 15.2, "lowest_plasma_frequency_eV": 3.28, "highest_plasma_frequency_eV": 7.26, "resistivity_times_mean_free_path_along_best_axis_1e-16_ohm_m2": 11.3, "resistivity_times_mean_free_path_along_worst_axis_1e-16_ohm_m2": 48.4}, "ground_state": {"method": "r²SCAN+rVV10", "program": "dft", "energy_above_hull_meV_per_atom": 144, "magnetic_order": "none"}, "notes_on_the_results": {"notes": ["The plasma frequency is 7.26 eV in the ab plane and 3.28 along c, with a root mean square of 6.23. On their own k-mesh, these sums have 0.28 states per eV and atom at the Fermi level.", "The resistivity times λ is 11.3 × 10⁻¹⁶ Ω m² in the ab plane and 48.4 along c, with a harmonic mean of 15.2."]}, "run_times": {"this_property": ["r²SCAN+rVV10 single point with band energies, 4 runs (4 atoms, 432 k-points): from 9 s (bands at 84 k-points) to 15 s (bands at 320 k-points) on 4 vCPUs (AMD EPYC), summing to 46 s.", "r²SCAN+rVV10 single point with band energies (4 atoms, 432 k-points, bands at 476 k-points): 6 s on 16 vCPUs (AMD EPYC).", "BoltzTraP2, band interpolation and Boltzmann transport, 3 runs (4 atoms, 4 bands): from 8 s (84 irreducible k-points) to 14 s (476 irreducible k-points) on 4 vCPUs (AMD EPYC), summing to 31 s.", "Together these used 6.7 vCPU-minutes."]}}